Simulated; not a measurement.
{"formula": "LaNiCuZn", "space_group": "R3m", "property": "orbital make-up of the electronic states", "method": {"name": "r²SCAN, with Löwdin's projections of the states", "program": "our DFT code", "known_error": "In our tests on 61 crystals, our DFT code and VASP agreed within 0.05 eV on a centre and 1 point on a share nine times in ten, but another choice of orbitals often changes a share by 10 to 60% of itself, and typically moves a centre by 0.1 eV, or by 0.3 for an early metal's d and 0.7 for a metal's p."}, "notes": ["Our DFT code projects the states on free atoms' orbitals, made orthogonal by Löwdin's method, and our own script averages over energy, so counts and shares are approximate.", "A shell's centre is the mean energy of the middle 80% of its filled states, over all its element's atoms, and its marks are the means around their 10% and 90% points. Its count includes its share of the bonds, so a formally empty shell has one too.", "In our tests against measurement (in arXiv:1505.05245 and arXiv:2007.11150), r²SCAN put the d states of Zn and Cd 1.6 to 3.2 eV too high.", "Energies are from the Fermi level, and states are counted down to −12 eV, or −17 for La 5d and Zn 3d. A shell may have gaps between its marks, so its centre is a mean and needn't be a level. Weight in a distant band can pull a mark far out, and the centre too.", "Densities of states are of both spins, and are converged to about 5%, except beside narrow peaks and in dips. Those at the Fermi level are averaged over about 0.1 eV, so beside a steep edge they take in its tail.", "The rest of the states lies in shells that aren't named, such as most elements' outer s, or in no orbital, as between the atoms. Most metals' empty p shells aren't projected on, so their neighbours' counts and shares take in part of that weight.", "The d shell of La is wide enough to take in part of the neighbours' states, so its weight in the filled states and at the Fermi level can be too high.", "The f shell of La is empty in the free atom, so its count is mixed in from other states, and its weight in the filled states and at the Fermi level depends much on the projection."], "structure": {"cell": {"a": 4.228, "c": 14.438}, "sites": [["La", "3a", 0, 0, 0], ["Ni", "3a", 0, 0, 0.1958], ["Cu", "3a", 0, 0, 0.8022], ["Zn", "3a", 0, 0, 0.5071]], "relaxed_in": "r²SCAN", "starting_structure": "a calculated one from the Alexandria database"}, "values": {"filled_shells": {"La 5d": {"electrons_per_atom": 2.5, "centre_eV": -2.34, "lower_mark_eV": -5.5, "upper_mark_eV": -0.4}, "La 4f": {"electrons_per_atom": 0.2, "centre_eV": -1.87, "lower_mark_eV": -4.2, "upper_mark_eV": -0.2}, "Ni 3d": {"electrons_per_atom": 9.0, "centre_eV": -1.77, "lower_mark_eV": -3.0, "upper_mark_eV": -1.1}, "Cu 3d": {"electrons_per_atom": 9.7, "centre_eV": -3.46, "lower_mark_eV": -4.0, "upper_mark_eV": -2.4}, "Zn 3d": {"electrons_per_atom": 10.0, "centre_eV": -7.41, "lower_mark_eV": -7.6, "upper_mark_eV": -7.2}}, "states_at_the_fermi_level_per_eV_per_atom": 0.75, "mean_states_per_eV_per_atom_in_ranges_from_the_fermi_level": {"−1.5 to 0 eV": 0.81, "−0.3 to 0 eV": 0.5, "0 to 0.3 eV": 0.81, "0 to 1.5 eV": 0.73}, "shares_at_the_fermi_level_percent": {"La 5d": 41, "Ni 3d": 18, "La 4f": 4, "Cu 3d": 4, "Zn 3d": 1, "the rest": 32}, "states_at_the_fermi_level_per_eV_per_atom_of_its_element": {"La 5d": 1.23, "La 4f": 0.12, "Ni 3d": 0.55, "Cu 3d": 0.12, "Zn 3d": 0.015}}, "ground_state": {"method": "r²SCAN", "program": "our DFT code", "energy_above_hull_meV_per_atom": 19, "magnetic_order": "none"}, "notes_on_the_results": {"notes": ["Within 1.5 eV of the Fermi level the density of states, per eV and atom and averaged over about 0.1 eV, is highest (2.32) at the lower end of that range. Within 1.5 eV of the Fermi level it is lowest (0.41) at −0.25 eV."]}, "run_times": {"this_property": ["Our DFT code, r²SCAN single point with density of states (4 atoms, 10×10×10 k-mesh, 19×19×19 k-mesh for the density of states): 77 s on 4 vCPUs (AMD EPYC)."]}}